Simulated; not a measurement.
{"formula": "LaRuIn2", "space_group": "Cmcm", "property": "electric field gradients and quadrupole couplings", "method": {"name": "r²SCAN", "program": "dft", "known_error": "In our tests on 74 crystals, 83 quadrupole couplings of various elements lay typically 10% from the measured ones, and within 25% four times in five, though small ones can be far off."}, "notes": ["The gradients are for atoms at rest. Vzz is the tensor's principal value of largest size. A coupling is the size of eQVzz/h, for the isotope's tabulated quadrupole moment Q (Stone, IAEA, INDC(NDS)-0833, 2021).", "Spin–orbit coupling is left out, which can move the gradients at and beside In. In our tests it moved some heavy elements' by next to nothing, and Bi's in Bi₂Se₃ by over half."], "caution": "Some of these results are doubtful; see the notes after them.", "structure": {"cell": {"a": 4.651, "b": 10.085, "c": 7.923}, "sites": [["La", "4c", 0, 0.0504, 0.25], ["Ru", "4c", 0, 0.812, 0.25], ["In", "8f", 0, 0.3472, 0.0468]], "relaxed_in": "r²SCAN", "starting_structure": "a calculated one from the Open Quantum Materials Database"}, "values": {"sites": {"La": {"Vzz_1e21_V_per_m2": 11.1, "asymmetry": 0.73, "isotope": "139La", "quadrupole_coupling_size_MHz": 55.2, "highest_NQR_line_MHz": 11.2}, "Ru": {"Vzz_1e21_V_per_m2": 15.1, "asymmetry": 0.19, "isotope": "101Ru", "quadrupole_coupling_size_MHz": 168, "highest_NQR_line_MHz": 50.0}, "In": {"Vzz_1e21_V_per_m2": 5.09, "asymmetry": 0.39, "Vzz_axis": "towards a neighbouring In", "isotope": "115In", "quadrupole_coupling_size_MHz": 95.0, "highest_NQR_line_MHz": 15.6}}}, "ground_state": {"method": "r²SCAN", "program": "dft", "energy_above_hull_meV_per_atom": 0, "magnetic_order": "none"}, "notes_on_the_results": {"notes": ["By Löwdin's projections, In's p orbital along the axis of Vzz holds 0.71 electrons, and the two across it 0.71 each on average. These counts move charge from anions to cations, so they compare only between sites with like neighbours, and to about 0.03 electron. In our tests an imbalance of under 0.2 electron followed the gradient poorly.", "At La and Ru, a coarser mesh of k-points may change the gradient by up to a quarter, or by 0.04 × 10²¹ V/m² where it is small."]}, "run_times": {"this_property": ["r²SCAN single point with electric field gradients, 2 runs (8 atoms): 12 s (1,024 k-points) and 20 s (2,240 k-points) on 16 vCPUs (AMD EPYC).", "r²SCAN single point (8 atoms, 480 k-points): 30 s on 4 vCPUs (AMD EPYC).", "Together these used 11 vCPU-minutes."]}}